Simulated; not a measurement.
{"formula": "CuCdVO4", "space_group": "Cmcm", "property": "effective masses", "method": {"name": "r²SCAN without spin–orbit coupling or phonons, as the bare bands' conductivity masses, averaged over each edge's carriers at 300 K", "program": "The DFT code and BoltzTraP2 26.3.1"}, "notes": ["A carrier's mass is the harmonic mean over directions.", "The distance to the next band is the least at one k-point, among the states within 0.1 eV of the edge.", "Coordinates of k are in the reciprocal axes of the conventional cell.", "The remaining notes are on the crystal's structure and ground state.", "r²SCAN binds monovalent Cu in oxides too weakly against divalent Cu and the metal, by about 0.1 eV for each Cu atom in our test against measurement. So it makes Cu₂O unstable against CuO and Cu, though the real one is stable.", "r²SCAN puts Cu's and Ag's filled d levels too high, so such a compound's gap is typically 0.8 to 1.5 eV too narrow, and can close."], "caution": "Some of these results are doubtful; see the notes after them.", "values": {"electron_mass_mₑ": 7.7, "electron_masses_by_direction_mₑ": {"along c": 3.6, "along a": 13, "along b": 29}, "electron_density_of_states_mass_mₑ": 9.5, "effective_density_of_conduction_states_at_300_K_per_cm3": 7.4e+20, "conduction_bottom_at": "Γ", "distance_to_the_next_conduction_band_eV": 0.09, "hole_mass_mₑ": 2.1, "hole_masses_by_direction_mₑ": {"along b": 1.6, "along c": 1.7, "along a": 4.0}, "hole_density_of_states_mass_mₑ": 3.3, "effective_density_of_valence_states_at_300_K_per_cm3": 1.5e+20, "valence_top_at": "near k = (0, 1, 0.3)", "distance_to_the_next_valence_band_eV": 0.06}, "structure": {"cell": {"a": 5.982, "b": 8.996, "c": 6.492}, "sites": [["Cu", "4c", 0, 0.3075, 0.25], ["Cd", "4a", 0, 0, 0], ["V", "4c", 0, 0.6344, 0.25], ["O", "8f", 0, 0.2585, 0.5323], ["O", "8g", 0.2333, 0.5174, 0.25]], "relaxed_in": "r²SCAN", "starting_structure": "a measured one from the Crystallography Open Database"}, "ground_state": {"method": "r²SCAN", "program": "dft", "energy_above_hull_meV_per_atom": 27, "magnetic_order": "none"}, "notes_on_the_results": {"notes": ["The gap of these bands, 1.19 eV, is well under HSE06's with spin–orbit coupling, 2.33, so their edges may be other states than the real ones, or have other shapes."], "on_the_method": {"known_error": "We have no test on bands as narrow as its electrons', whose masses depend strongly on the functional, and whose real carriers often hop as small polarons."}}, "run_times": {"this_property": ["r²SCAN single point with band energies (14 atoms, 48 k-points, bands at 60 k-points): 17 s on 4 vCPUs (AMD EPYC).", "r²SCAN single point with band energies, 5 runs (14 atoms, 48 k-points): from 11 s (bands at 252 k-points) to 16 s (bands at 320 k-points) on 16 vCPUs (AMD EPYC), summing to 65 s.", "BoltzTraP2, band interpolation and Boltzmann transport (14 atoms, 6 bands, 739 irreducible k-points): 27 s on 4 vCPUs (AMD EPYC).", "Together these used 20 vCPU-minutes."]}}